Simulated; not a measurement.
{"formula": "Y3CuN", "space_group": "Cmcm", "property": "magnetic ground state among collinear orders", "method": {"name": "r²SCAN", "program": "dft", "known_error": "On metals with no moment on V to Ni or in an f shell in our tests, it told rightly whether a magnet has a net moment or is an antiferromagnet in 4 of 7, gave moments to 7 of 18 that have no magnetic order, and made weak magnets' moments several times too large. Its competing phases and elements may have used any of our builds. Put on one zero, their energies agreed within 0.13 meV per atom in nine of ten, but about one magnetic run in fifty ended in another state."}, "notes": ["The moments are spins alone, and a site's is that within a sphere whose radius is about 0.4 of its atom's shortest bond.", "A label such as Y1 counts that element's sites, in the structure's order.", "The polarisation is averaged over about 0.1 eV.", "r²SCAN can give a metal moments that are too large, or that the real one lacks, and can choose the wrong order."], "caution": "Some of these results are doubtful; see the notes after them.", "values": {"magnetic_order": "ferromagnetic", "kind_of_order_is_decided_in_this_method": false, "net_moment_μB_per_formula_unit": 1.24, "magnetisation_T": 0.14, "site_moments_μB": {"Y1": 0.15, "Y2": 0.08, "Cu": 0.04}, "spin_polarisation_at_fermi_level_percent": 30, "list_of_orders": [{"order": "parallel spins", "energy_meV_per_magnetic_atom": 0}, {"order": "spins opposed in all of the Y1–Y1 pairs at 6.45 Å", "energy_meV_per_magnetic_atom": 6.0}, {"order": "parallel spins (no moment on Y)", "energy_meV_per_magnetic_atom": 15.2}, {"order": "no moments", "energy_meV_per_magnetic_atom": 32}]}, "structure": {"cell": {"a": 3.539, "b": 12.397, "c": 9.483}, "sites": [["Y", "4c", 0, 0.0652, 0.25], ["Y", "8f", 0, 0.3748, 0.0617], ["Cu", "4c", 0, 0.7498, 0.25], ["N", "4a", 0, 0, 0]], "relaxed_in": "r²SCAN", "starting_structure": "a calculated one from the Alexandria database"}, "ground_state": {"method": "r²SCAN", "program": "dft", "energy_above_hull_meV_per_atom": 64}, "notes_on_the_results": {"notes": ["By their coarse meshes of k-points, the list's energies can be several meV off.", "The magnetic order is undecided, since a rougher run with opposed spins, which are slight within the atomic spheres, ended near or below parallel spins and wasn't followed up. The values are for the lowest of the other states. The pairs that N bridges at over 140° are Y–N–Y at 4.85 Å (180°) and 5.01 Å (180°).", "No state is clearly lower than this one, of those found from 12 collinear starts. The list's distances and energies, per Y, are from rougher runs with fewer k-points, on the structure relaxed from parallel spins. With the two compared states relaxed and with the full k-points, the best other state lies 6.2 meV per Y higher. Most of the moment lies outside the spheres of the atoms that count as magnetic, so these energies aren't couplings between those atoms' spins. One rougher run, whose opposed spins are slight within the atomic spheres, ended 3.4 meV per Y above parallel spins, and isn't counted among the other states. So parallel spins may lead by less or not at all."]}}